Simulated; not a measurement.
{"formula": "LiTlTc2O8", "space_group": "C2/m", "property": "effective masses", "method": {"name": "r²SCAN without spin–orbit coupling or phonons, as the bare bands' conductivity masses, averaged over each edge's carriers at 300 K", "program": "The DFT code and BoltzTraP2 26.3.1", "known_error": "In our tests against HSE06 with spin–orbit coupling, r²SCAN's mean masses were 8% off for the electrons of 12 semiconductors and 13% off for the holes of nine, which were mostly too light."}, "notes": ["A carrier's mass is the harmonic mean over directions.", "The distance to the next band is the least at one k-point, among the states within 0.1 eV of the edge.", "Coordinates of k are in the reciprocal axes of the conventional cell.", "The remaining notes are on the crystal's structure and ground state.", "The gap in r²SCAN is typically 20 to 30% too narrow, by our tests."], "structure": {"cell": {"a": 8.779, "b": 5.864, "c": 7.832, "beta": 96.57}, "sites": [["Li", "2a", 0, 0, 0], ["Tl", "2c", 0, 0, 0.5], ["Tc", "4i", 0.3809, 0, 0.2096], ["O", "4i", 0.232, 0, 0.0504], ["O", "4i", 0.3165, 0, 0.4082], ["O", "8j", 0.0094, 0.2593, 0.8075]], "relaxed_in": "r²SCAN", "starting_structure": "a calculated one from the Alexandria database"}, "values": {"electron_mass_mₑ": 1.9, "electron_masses_by_direction_mₑ": {"along b": 1.8, "at 22° from [10−1]": 1.8, "at 15° from [101]": 2.0}, "electron_density_of_states_mass_mₑ": 1.8, "effective_density_of_conduction_states_at_300_K_per_cm3": 5.9e+19, "conduction_bottom_at": "zone-boundary point k = (1, 0, 0)", "distance_to_the_next_conduction_band_eV": 0.23, "hole_mass_mₑ": 1.6, "hole_masses_by_direction_mₑ": {"at 3° from the normal to the ab plane": 0.76, "along b": 2.3, "at 3° from a": 9.0}, "hole_density_of_states_mass_mₑ": 3.0, "effective_density_of_valence_states_at_300_K_per_cm3": 1.3e+20, "valence_top_at": "zone-boundary point k = (1, 0, −0.5)", "distance_to_the_next_valence_band_eV": 0.53}, "ground_state": {"method": "r²SCAN", "program": "dft", "energy_above_hull_meV_per_atom": 10, "magnetic_order": "none"}, "run_times": {"this_property": ["r²SCAN single point with band energies, 5 runs (12 atoms, 48 k-points): from 8 s (bands at 86 k-points) to 22 s (bands at 320 k-points) on 16 vCPUs (Intel Xeon), summing to 65 s.", "BoltzTraP2, band interpolation and Boltzmann transport (12 atoms, 4 bands, 595 irreducible k-points): 10 s on 4 vCPUs (AMD EPYC).", "Together these used 18 vCPU-minutes."]}}